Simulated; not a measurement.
{"formula": "Cs3TlNp2Se6", "space_group": "C2/m", "property": "electric field gradients and quadrupole couplings", "method": {"name": "r²SCAN+rVV10", "program": "dft", "known_error": "In our tests on 74 crystals, none a known magnet or with a U, 83 quadrupole couplings lay typically 10% from the measured ones, but small ones can be far off, and in four salts with nearly degenerate d orbitals Fe's Mössbauer splittings were mostly 1.6 to 3 times too large."}, "notes": ["The gradients are for atoms at rest. Vzz is the tensor's principal value of largest size. A coupling is the size of eQVzz/h, for the isotope's tabulated quadrupole moment Q (Stone, IAEA, INDC(NDS)-0833, 2021). A site's number counts its element's sites in the structure's order.", "Spin–orbit coupling is left out, which can move the gradients at and beside Tl and Np. In our tests it moved some heavy elements' by next to nothing, and Bi's in Bi₂Se₃ by over half.", "We haven't compared a gradient at Tl with measurement, so the known error doesn't cover it.", "The gradients are those of the magnetic state, whose order, uneven filling of the orbitals or slight distortion can give a site a gradient or an asymmetry that the structure's symmetry forbids. Where it makes a site's atoms differ, the largest is given. An NQR line leaves out the hyperfine field of that order, which would split it.", "The remaining notes are on the crystal's structure and ground state.", "A partly filled 5f shell has several states in r²SCAN, and a calculation can end in one that is up to 0.1 eV per atom above the lowest, with another gap and another ranking of the magnetic orders.", "The ground state's moments on neptunium are the spins alone, without the orbital moments that spin–orbit coupling brings. The real moments on neptunium, and their order, may be quite different, or they may vanish.", "r²SCAN puts the filled 5f levels of neptunium too high and the empty ones too low, so the real gap may be much wider than r²SCAN's.", "With spin–orbit coupling a gap in r²SCAN+rVV10 is usually too narrow, so it needn't be nearer the real one than the gap without.", "r²SCAN+rVV10 can choose the wrong magnetic order, or give one to a crystal that really has none."], "caution": "Some of these results are doubtful; see the notes after them.", "structure": {"cell": {"a": 20.53, "b": 4.318, "c": 9.759, "beta": 107.69}, "sites": [["Cs", "2a", 0, 0, 0], ["Cs", "4i", 0.3509, 0, 0.6645], ["Tl", "2c", 0, 0, 0.5], ["Np", "4i", 0.3286, 0, 0.1653], ["Se", "4i", 0.1734, 0, 0.6439], ["Se", "4i", 0.1809, 0, 0.0446], ["Se", "4i", 0.4654, 0, 0.2457]], "relaxed_in": "r²SCAN+rVV10", "starting_structure": "a calculated one from the Alexandria database"}, "values": {"sites": {"Cs1": {"Vzz_1e21_V_per_m2": -15.7, "asymmetry": 0.69, "Vzz_axis": "at 41° to its shortest bond (to Se)", "isotope": "133Cs", "quadrupole_coupling_size_MHz": 1.3, "highest_NQR_line_MHz": 0.265}, "Cs2": {"Vzz_1e21_V_per_m2": -8.73, "asymmetry": 0.98, "isotope": "133Cs", "quadrupole_coupling_size_MHz": 0.724, "highest_NQR_line_MHz": 0.139}, "Tl": {"Vzz_1e21_V_per_m2": 12.8, "asymmetry": 0.35}, "Np": {"Vzz_1e21_V_per_m2": null}, "Se1": {"Vzz_1e21_V_per_m2": -2.03, "asymmetry": 0.18}, "Se2": {"Vzz_1e21_V_per_m2": -1.44, "asymmetry": 0.03}, "Se3": {"Vzz_1e21_V_per_m2": -2.8, "asymmetry": 0.93}}}, "ground_state": {"method": "r²SCAN+rVV10", "program": "dft", "energy_above_hull_meV_per_atom": 15, "magnetic_order": "antiferromagnetic"}, "notes_on_the_results": {"notes": ["In 10²¹ V/m², Vzz comes out as +12.0 (asymmetry 0.53) at Np. That isn't given as a value, since the f shell may be partly filled, and this calculation can't be relied on for which of its orbitals are filled.", "Where the asymmetry is near 1, Vzz's sign and axis say little."]}, "run_times": {"this_property": ["r²SCAN+rVV10 single point with electric field gradients (12 atoms, 120 k-points, spin-polarised): 4.1 min on 16 vCPUs (Intel Xeon)."]}}